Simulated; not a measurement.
{"formula": "FeRh2Se4", "space_group": "C2/m", "property": "altermagnetism and spin splitting", "method": {"name": "r²SCAN", "program": "dft", "known_error": "Its classing of a given order agreed with a second analysis for all 137 antiferromagnets in our tests, so it is as sure as the calculated order and structure."}, "notes": ["These values belong to the calculated collinear order, which may well not be the real one, and another order would have others.", "The remaining notes are on the crystal's structure and ground state.", "A non-collinear magnetic order, of which none was calculated, may be lower.", "r²SCAN's large moments can open a gap in a chalcogenide or pnictide of Fe, Co or Ni that is really a metal, as FeSe is, though a real gap may also be over twice as wide.", "r²SCAN can choose the wrong magnetic order, or give one to a crystal that really has none."], "values": {"is_altermagnet": false, "largest_spin_moment_within_a_sphere_μB": 3.25}, "structure": {"cell": {"a": 12.927, "b": 3.718, "c": 6.472, "beta": 120.74}, "sites": [["Fe", "2a", 0, 0, 0], ["Rh", "4i", 0.2559, 0, 0.2649], ["Se", "4i", 0.1329, 0, 0.4599], ["Se", "4i", 0.3676, 0, 0.0354]], "relaxed_in": "r²SCAN", "starting_structure": "a calculated one from the Materials Project"}, "ground_state": {"method": "r²SCAN", "program": "dft", "energy_above_hull_meV_per_atom": 41, "magnetic_order": "antiferromagnetic"}, "notes_on_the_results": {"notes": ["In the calculated order, spins are parallel out to 6.47 Å, and opposed in all of the Fe–Fe pairs at 6.66 Å and in all at 6.73 Å. The real crystal's pattern can be another.", "It isn't an altermagnet, since a translation takes one spin's atoms to the other's, which makes the two spins' bands the same at every k-point. None of the orders that were searched is one."]}}